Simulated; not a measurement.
{"formula": "NbS2", "space_group": "R-3m", "property": "magnetic ground state among collinear orders", "method": {"name": "r²SCAN+rVV10", "program": "dft", "known_error": "On metals with no moment on V to Ni or in an f shell in our tests, it told rightly whether a magnet has a net moment or is an antiferromagnet in 4 of 7, gave moments to 7 of 18 that have no magnetic order, and made weak magnets' moments several times too large. Its competing phases and elements may have used any of our builds. Put on one zero, their energies agreed within 0.13 meV per atom in nine of ten, but about one magnetic run in fifty ended in another state."}, "notes": ["A crystal with this formula and space group has been made, but this one began from another, predicted structure, and needn't have the same arrangement of atoms."], "caution": "Some of these results are doubtful; see the notes after them.", "values": {"magnetic_order": "none", "kind_of_order_is_decided_in_this_method": true, "net_moment_μB_per_formula_unit": 0.0}, "structure": {"cell": {"a": 3.374, "c": 36.021}, "sites": [["Nb", "6c", 0, 0, 0.0822], ["S", "6c", 0, 0, 0.2087], ["S", "6c", 0, 0, 0.3731]], "relaxed_in": "r²SCAN+rVV10", "starting_structure": "a calculated one from the Alexandria database"}, "ground_state": {"method": "r²SCAN+rVV10", "program": "dft", "energy_above_hull_meV_per_atom": 46}, "notes_on_the_results": {"notes": ["The crystal lies 46 meV per atom above another structure of this formula, one from the Materials Project in space group P6_3/mmc.", "No lower state came from starting with parallel or opposed spins."]}}